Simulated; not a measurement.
{"formula": "PtBi2Te", "space_group": "R-3m", "property": "optical response and colour of a metal", "method": {"name": "r²SCAN+rVV10", "program": "dft", "known_error": "In our tests on 21 metals, its reflectance near 633 nm missed the measured one by 4 percentage points in the median, but by 19 to 28 in copper, TiN and AuAl₂, and in an earlier test by 38 in VN."}, "notes": ["The spectrum is that of independent particles, without local fields or spin–orbit coupling. The free electrons' damping isn't calculated, but taken as 0.1 eV. The transitions between bands are smeared by 0.1 eV, and their lifetimes, which would smooth peaks and dips, are left out.", "A reflectance is a flat surface's at normal incidence, and the colour is that of its mirror reflection in daylight. They and ε are means over polarisations. The film is free-standing and has that mean ε, and the sunlight is AM1.5G. The sphere is far smaller than the wavelength, and a value for a range is a mean over photon energy.", "The lowest plasmon is taken as the first energy at which ε₁ rises through zero with an ε₂ under 2, or under 5 if that zero is sharp. The strongest peak of energy loss can lie far higher."], "structure": {"cell": {"a": 4.159, "c": 21.832}, "sites": [["Pt", "3a", 0, 0, 0], ["Bi", "6c", 0, 0, 0.266], ["Te", "3b", 0, 0, 0.5]], "relaxed_in": "r²SCAN+rVV10", "starting_structure": "a calculated one from the Alexandria database"}, "values": {"unscreened_plasma_energy_of_free_electrons_eV": 7.98, "least_unscreened_plasma_energy_over_polarisations_eV": 7.61, "polarisation_of_plasmon_and_onset": "along c", "lowest_plasmon_eV": 7.3, "interband_onset_eV": null, "reflectance_percent": {"450 nm": 75, "550 nm": 81, "633 nm": 81, "650 nm": 81}, "permittivity_at_633_nm": {"ε1": -28, "ε2": 21}, "interband_ε2": {"0.5 eV": 70, "0.75 eV": 31, "1 eV": 39, "1.25 eV": 40, "1.5 eV": 45, "2 eV": 19, "3 eV": 8.5, "5 eV": 3.0}, "plasmonic_quality_−ε1/ε2_at_633_nm": 1.3, "colour_CIELAB": {"L*": 92, "a*": -1, "b*": 4, "C*": 4}, "sunlight_absorbed_by_an_opaque_piece_percent": 20, "daylight_through_a_10_nm_film_percent": 19, "width_of_hyperbolic_range_eV": 0.0, "absorption_of_a_small_sphere_in_water_um2_per_um3": {"400 to 700 nm": 10, "700 to 1350 nm": 2.2}, "mean_interband_ε2_from_800_to_2500_nm": 41}, "ground_state": {"method": "r²SCAN+rVV10", "program": "dft", "energy_above_hull_meV_per_atom": 116, "magnetic_order": "none"}, "notes_on_the_results": {"notes": ["The free electrons' plasma energy is 7.98 eV (7.6 across c and 8.7 along c). The plasmon is given for light polarised along c, where the crystal conducts best. With the transitions between bands, the lowest plasmon lies at 7.30 eV, where that polarisation's ε₁ rises through zero and ε₂, with the free electrons' part, is 2.6. With such a loss a zero counts only if its width is under a fifth of its energy, and this one's width is 0.70 eV. By axis, the lowest plasmons are: none under 8 eV (a zero at 5.84 eV is too damped) across c and 7.30 eV along c.", "Up to 8 eV, the mean ε₂ of the transitions between bands has local peaks of 45 at 1.4 eV, 5.0 at 6.5 eV and 3.8 at 7.6 eV. For light polarised along c, the ε₂ of the transitions between bands is already over 1 at 0.3 eV, the lowest energy that is looked at, so no onset is given. A clear window, in which it stays under 1 just above the plasmon, is looked for only where the plasmon lies under 5 eV.", "Between 0.5 and 5 eV, a small sphere of it in water absorbs with its most prominent peak at 4.81 eV, where its cross-section for each volume is 187 μm² per μm³ and ε is −3.1 + 2.2i for the polarisation that absorbs most. The sphere's plasmon needs ε₁ near −3.5 and a small ε₂.", "From 5.84 eV to 6.42 eV, ε₁ is negative for one polarisation and positive for another, and that is the widest of several such stretches. But to count as hyperbolic it has to be larger in size than ε₂ in both, and no such range is 0.05 eV wide. Within that stretch it comes nearest at 6.20 eV, where ε is 1.1 + 4.1i across c and −2.5 + 3.1i along c."]}, "run_times": {"this_property": ["r²SCAN+rVV10 single point with independent-particle optics (4 atoms, 578 k-points, 289-point k-mesh for the optics, 70 bands, k·p interpolation between the k-points): 60 s on 4 vCPUs (Intel Xeon)."]}}